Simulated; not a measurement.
{"formula": "Ti6CCl12", "space_group": "P1", "property": "relaxed structure and formation energy", "method": {"name": "r²SCAN+U (U = 1.4 eV on Ti)", "program": "dft", "known_error": "On oxides and halides with a U in our tests, it missed measured formation enthalpies by 0.03 eV per atom and volumes by 1% on average. Its competing phases and elements may have used any of our builds. Put on one zero, their energies agreed within 0.13 meV per atom in nine of ten, but about one magnetic run in fifty ended in another state."}, "notes": ["A learned potential took the relaxation's first steps, and DFT finished it. No distortion of lower symmetry was looked for, except any that an order of spins or orbitals brings, so the crystal may be unstable against one.", "The hull is built from a list of measured and predicted phases of these elements, in the same method. Most of those were relaxed by a learned potential and then loosely by DFT, which in a few left the potential's cell as it was.", "The energies of the metals with a U, and of O₂, F₂ and Cl₂, each have a shift that is fitted to measured formation enthalpies.", "A label such as Ti1 counts that element's sites, in the structure's order.", "The formation energy is relative to Ti's fitted energy, graphite and Cl₂'s fitted energy.", "A non-collinear magnetic order, of which none was calculated, may be lower.", "In our tests on five chlorides and bromides, the gap in r²SCAN with a U was up to 1.5 eV too narrow.", "r²SCAN+U can choose the wrong magnetic order, or give one to a crystal that really has none.", "A U can give moments to a compound with one d electron that really has none, as it does the metal SrVO₃, and VO₂, whose ions really pair.", "With a U, an order of the d orbitals can distort a crystal far more than it really does."], "caution": "Some of these results are doubtful; see the notes after them.", "values": {"formation_energy_eV_per_atom": -1.678, "energy_above_hull_meV_per_atom": 96, "band_gap_eV": 1.23, "gap_is_direct": false, "least_direct_gap_eV": 1.29, "density_g_per_cm3": 2.99, "volume_Å3_per_atom": 21.18, "magnetic_order": "ferrimagnetic", "kind_of_order_is_decided_in_this_method": true, "net_moment_μB_per_formula_unit": 0.0, "dimensions_of_bonding": 3, "is_polar": true, "nearest_neighbours_Å": {"Ti–C": 2.11, "Ti–Cl": 2.37}, "neighbours": {"Ti1, Ti3, Ti4, Ti5 and Ti6": "1 C at 2.11 to 2.24 Å, 5 Cl at 2.37 to 2.79 Å and 4 Ti at 3.04 to 3.18 Å [TiCCl₅ octahedron, uneven bonds, angles 80 to 99°]", "Ti2": "1 C at 2.22 Å, 5 Cl (4 at 2.38 to 2.51 and 1 at 2.83 Å) and 4 Ti (2 at 3.04, 1 at 3.08 and 1 at 3.16 Å) [TiCCl₅ octahedron, uneven bonds, angles 80 to 98°]", "C": "6 Ti (2 at 2.11, 2 at 2.22 and 2 at 2.24 Å)", "Cl1, Cl4 and Cl12": "3 Ti at 2.45 to 2.83 Å", "Cl2, Cl5, Cl6, Cl7, Cl8 and Cl11": "2 Ti at 2.37 to 2.42 Å (78 to 79° apart)", "Cl3, Cl9 and Cl10": "3 Ti at 2.46 to 2.78 Å"}, "lowest_mixture_of_other_formulas": [{"formula": "TiCl2", "space_group": "P-3m1", "share_of_atoms": 0.947, "formation_energy_eV_per_atom": -1.872, "structure_is_from": "the Materials Project"}, {"formula": "C", "share_of_atoms": 0.053}], "energy_above_that_mixture_meV_per_atom": 96}, "structure": {"cell": {"a": 7.845, "b": 7.861, "c": 7.866, "alpha": 107.14, "beta": 107.06, "gamma": 107.25}, "sites": [["Ti", "1a", 0, 0, 0], ["Ti", "1a", 0.0673, 0.6012, 0.2082], ["Ti", "1a", 0.14, 0.3405, 0.414], ["Ti", "1a", 0.3369, 0.4062, 0.1393], ["Ti", "1a", 0.7299, 0.1984, 0.0672], ["Ti", "1a", 0.9217, 0.2612, 0.7928], ["C", "1a", 0.0414, 0.2956, 0.1003], ["Cl", "1a", 0.1087, 0.9932, 0.3271], ["Cl", "1a", 0.1735, 0.6704, 0.5468], ["Cl", "1a", 0.2487, 0.3809, 0.7889], ["Cl", "1a", 0.3478, 0.0805, 0.0252], ["Cl", "1a", 0.4005, 0.7476, 0.2487], ["Cl", "1a", 0.4797, 0.4469, 0.4746], ["Cl", "1a", 0.5865, 0.1589, 0.735], ["Cl", "1a", 0.6637, 0.8583, 0.9595], ["Cl", "1a", 0.7222, 0.5221, 0.1793], ["Cl", "1a", 0.8088, 0.2251, 0.4105], ["Cl", "1a", 0.8878, 0.931, 0.6559], ["Cl", "1a", 0.9559, 0.6126, 0.8879]], "relaxed_in": "r²SCAN+U (U = 1.4 eV on Ti)", "before_relaxation": {"source": "a guess, made by putting other elements into another crystal's structure, and relaxing or resizing it with learned potentials", "space_group": "R-3", "cell": {"a": 12.523, "c": 8.696}, "sites": [["Ti", "18f", 0.0422, 0.1506, 0.8614], ["C", "3a", 0, 0, 0], ["Cl", "18f", 0.0299, 0.5862, 0.6648], ["Cl", "18f", 0.0491, 0.173, 0.3129]]}}, "notes_on_the_results": {"notes": ["The crystal's relaxation began in space group R-3 with 19 atoms in the primitive cell, and didn't keep that symmetry.", "Through its 1 C and 5 Cl, each Ti shares edges with 5 Ti, and corners with 3 Ti (Ti–C/Cl–Ti 174 to 179°).", "No other structure of this formula was found to lie lower.", "Against the structure on which the magnetic orders were first compared, the lowest one's relaxation shifts atoms by up to 0.11 Å.", "Occupations of the d shells' natural orbitals, out of 1 for each spin, with U = 1.4 eV on Ti: Ti1, majority 0.97, 0.27, 0.21, 0.20, 0.18 and minority 0.22, 0.18, 0.15, 0.14, 0.07; Ti2, majority 0.82, 0.51, 0.23, 0.19, 0.12 and minority 0.21, 0.20, 0.12 × 2, 0.10; Ti6, majority 0.87, 0.47, 0.23, 0.19, 0.12 and minority 0.20, 0.18, 0.12, 0.11, 0.09; Ti3, majority 0.87, 0.51, 0.23, 0.20, 0.11 and minority 0.20, 0.18, 0.11, 0.10, 0.09. Other sites are left out.", "The electrons with a U may settle in several states, and this is the lowest that a search found in this cell. The orbitals with a U have less symmetry than the starting structure, and the atoms were free to follow.", "The band gap runs from the top of the valence bands at the zone-boundary point k = (0.5, −0.5, 0.5) in the spin of the positive moments to the bottom of the conduction bands at the zone-boundary point k = (0, 0, 0.5) in the other. The least direct gap within one spin lies at the zone-boundary point k = (0, 0.5, −0.5). Here k is in the reciprocal axes of the conventional cell."]}, "run_times": {"relaxation_and_ground_state": ["The learned potential PET-MAD, first guess at the structure, which DFT may not use (19 atoms): 13 s on 4 vCPUs (Intel Xeon).", "r²SCAN+U single point (19 atoms, 3×3×3 k-mesh, spin-polarised): 57 s on 4 vCPUs (Intel Xeon).", "r²SCAN+U single point, 9 runs (spin-polarised): from 43 s (19 atoms, 3×3×3 k-mesh, light settings) to 3.9 min (38 atoms, 24 k-points, light settings) on 16 vCPUs (Intel Xeon), summing to 15 min.", "r²SCAN+U search for the lowest filling of the orbitals, 3 runs (19 atoms, spin-polarised, light settings): from 5.5 min (8 k-points) to 17 min (2×2×2 k-mesh) on 4 vCPUs (Intel Xeon), summing to 34 min.", "r²SCAN+U relaxation, 8 runs: from 26 s (19 atoms, 4×4×4 k-mesh, 2 steps) to 6.5 min (19 atoms, 4×4×4 k-mesh, spin-polarised, 10 steps) on 16 vCPUs (Intel Xeon), summing to 17 min.", "r²SCAN+U single point, 54 runs (spin-polarised): from 17 s (19 atoms, 36 k-points, light settings) to 1.9 min (19 atoms, 120 k-points) on 16 vCPUs (Intel Xeon), summing to 35 min.", "r²SCAN+U single point, 3 runs (19 atoms, light settings): from 31 s to 56 s (both of those: 18 k-points, spin-polarised) on 4 vCPUs (Intel Xeon), summing to 2.0 min.", "r²SCAN+U single point with band energies, 3 runs (19 atoms, 120 k-points, spin-polarised): from 67 s (bands at 30 k-points) to 2.1 min (bands at 127 k-points) on 16 vCPUs (Intel Xeon), summing to 4.5 min.", "Together these used 22 vCPU-hours."]}}